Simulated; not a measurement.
{"formula": "FeHCl4", "space_group": "P2_1/m", "property": "altermagnetism and spin splitting", "method": {"name": "r²SCAN+U+rVV10 (U = 2.5 eV on Fe)", "program": "dft", "known_error": "Its classing of a given order agreed with a second analysis for all 137 antiferromagnets in our tests, so it is as sure as the calculated order and structure."}, "notes": ["In the calculated order, spins are opposed in all of the Fe–Fe pairs at 3.70 Å and in none at 4.88 Å. The real crystal's pattern can be another.", "The remaining notes are on the crystal's structure and ground state.", "In our tests on five chlorides and bromides, the gap in r²SCAN with a U was up to 1.5 eV too narrow.", "r²SCAN+U+rVV10 can choose the wrong magnetic order, or give one to a crystal that really has none."], "caution": "The crystal's structure or ground state is in some doubt; see the notes after the results.", "structure": {"cell": {"a": 3.697, "b": 9.493, "c": 8.747, "beta": 100.32}, "sites": [["Fe", "2e", -0.0268, 0.25, 0.4329], ["H", "2e", 0.0151, 0.25, 1.043], ["Cl", "2e", 0.2564, 0.25, 0.9536], ["Cl", "2e", 0.5411, 0.25, 0.5927], ["Cl", "4f", -0.0843, 0.064, 0.2911]], "relaxed_in": "r²SCAN+U+rVV10 (U = 2.5 eV on Fe)", "starting_structure": "a calculated one from the Alexandria database"}, "values": {"is_altermagnet": false, "largest_spin_moment_within_a_sphere_μB": 3.83}, "ground_state": {"method": "r²SCAN+U+rVV10", "program": "dft", "energy_above_hull_meV_per_atom": 83, "magnetic_order": "antiferromagnetic"}, "notes_on_the_results": {"notes": ["It isn't an altermagnet, since a translation takes one spin's atoms to the other's, which makes the two spins' bands the same at every k-point. None of the orders that were searched is one.", "The remaining notes are on the crystal's structure and ground state.", "The crystal's relaxation moved far from the starting structure."]}}